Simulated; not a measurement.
{"formula": "BiCuOSe", "space_group": "P4/nmm", "property": "core-level binding energy in X-ray photoemission", "of": {"line": "Se 3d5/2"}, "method": {"name": "HSE06 without the valence electrons' spin–orbit coupling, with a core electron taken out of one atom in a supercell of 64 atoms, and the valence electrons relaxed (ΔSCF)", "program": "dft", "known_error": "In our tests without moments, this calculation in HSE06 put 15 measured lines of elements past Ti too low by 0.4 to 2.8 eV, so only differences between one element's crystals should be set against measurements."}, "notes": ["The hole leaves the supercell charged. The DFT code adds 0.16 eV for its periodic images, with the electrons' permittivity of 11.7 to 13.5 that it gives in r²SCAN.", "Counted from the valence band's top, an energy tells as much of that top as of the atom's charge, and a spectrum that is counted from the Fermi level would lie higher.", "The energies are the calculation's own, with no measured line to set their scale. In the supercell, the DFT code's search for a lower state of the electrons was off. Satellites, vibrations and surfaces are left out.", "The remaining notes are on the crystal's structure and ground state.", "The ground state's two gaps alone don't show whether spin–orbit coupling has inverted the bands.", "r²SCAN puts Cu's and Ag's filled d levels too high, so such a compound's gap is typically 0.6 to 1.1 eV too narrow, and can close.", "With spin–orbit coupling a gap in r²SCAN is usually too narrow, unless the bands are inverted, so it needn't be nearer the real one than the gap without."], "structure": {"origin_choice": 2, "cell": {"a": 3.916, "c": 9.035}, "sites": [["Bi", "2c", 0.25, 0.25, 0.3612], ["Cu", "2a", 0.75, 0.25, 0], ["O", "2b", 0.75, 0.25, 0.5], ["Se", "2c", 0.25, 0.25, 0.8276]], "relaxed_in": "r²SCAN", "starting_structure": "a calculated one from the Materials Project"}, "values": {"binding_energy_from_the_valence_band_top_eV": 52.89, "counted_from": "the valence band's top"}, "ground_state": {"method": "r²SCAN", "program": "dft", "energy_above_hull_meV_per_atom": 0, "magnetic_order": "none"}, "notes_on_the_results": {"notes": ["The same calculation in plain r²SCAN gives 54.39 eV. Part of that difference is the core's own, and alike in all of the element's crystals."]}, "run_times": {"this_property": ["HSE06 single point (8 atoms, 64 k-points): 11 s on 16 vCPUs (AMD EPYC).", "r²SCAN DFPT permittivity and Born charges with their ground state (8 atoms, 256 k-points, 1,014-point k-mesh for the density and further k-points of its own for the field's response): 49 s on 16 vCPUs (AMD EPYC).", "pydefect, image-charge correction: 2 s on 4 vCPUs (Intel Xeon).", "HSE06 ΔSCF core-level binding energy from a ground state and a spin-polarised core-hole run (64 atoms, 2×2×2 k-mesh): 62 min on 32 vCPUs (AMD EPYC).", "r²SCAN single point (8 atoms, 64 k-points): 5 s on 4 vCPUs (AMD EPYC).", "r²SCAN ΔSCF core-level binding energy from a ground state and a spin-polarised core-hole run (64 atoms, 2×2×2 k-mesh): 95 s on 16 vCPUs (AMD EPYC).", "Together these used 34 vCPU-hours."]}}